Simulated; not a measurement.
{"formula": "AgNb2F11", "space_group": "Ibam", "property": "refractive index and optical absorption", "method": {"name": "r²SCAN by independent particles, moved to HSE06's gap, without excitons, local fields, phonons or spin–orbit coupling", "program": "dft", "known_error": "In our tests on 54 crystals with direct gaps over 1.2 eV, it missed the refractive index measured below the gap by 3% on average, while Abbe numbers were about a quarter too high, and absorption near the edge was often only half the measured."}, "notes": ["The onsets rest on HSE06's gap, which is too narrow in such halides, and leave out excitons, which lower a real edge and so take back part of that error. In our tests on five, that gap lay from 1.5 eV under the measured edge of absorption to 0.3 above it.", "Coordinates of k are in the reciprocal axes of the conventional cell.", "The remaining notes are on the crystal's structure and ground state.", "r²SCAN puts Cu's and Ag's filled d levels too high, so such a compound's gap is typically 1 to 2 eV too narrow, and can close."], "caution": "Some of these results are doubtful; see the notes after them.", "values": {"refractive_index_at_long_wavelengths": 1.62, "electronic_permittivity": 2.61, "refractive_index_at_589_nm": 1.64, "refractive_index_at_589_nm_by_polarisation": {"along a": 1.59, "along b": 1.67, "along c": 1.66}, "birefringence_at_long_wavelengths": 0.072, "birefringence_at_589_nm": 0.083, "abbe_number": 32, "onset_of_direct_absorption_at_1_per_μm_eV": 4.17, "onset_above_band_gap_eV": 0.05, "onset_of_direct_absorption_at_10_per_μm_eV": 4.46, "direct_absorption_at_589_nm_per_μm": 0, "efficiency_of_an_ideal_solar_cell_0.5_μm_thick_by_direct_absorption_percent": 0.0}, "structure": {"cell": {"a": 7.867, "b": 10.122, "c": 10.661}, "sites": [["Ag", "4a", 0, 0, 0.25], ["Nb", "8j", 0.1174, 0.3161, 0], ["F", "4d", 0.5, 0, 0], ["F", "8j", 0.1292, 0.7114, 0], ["F", "16k", 0.1047, 0.1833, 0.1247], ["F", "16k", 0.2422, 0.4059, 0.1247]], "relaxed_in": "r²SCAN", "starting_structure": "a calculated one from the Alexandria database"}, "ground_state": {"method": "r²SCAN", "program": "dft", "energy_above_hull_meV_per_atom": 29, "magnetic_order": "none"}, "notes_on_the_results": {"notes": ["Every transition is moved up by 1.37 eV, which makes the least direct gap 4.17 eV, as in HSE06. The band gap in HSE06 is 4.13 eV, and without phonons nothing is absorbed between the two.", "The transition across r²SCAN's least direct gap, at the zone-boundary point k = (0, 0, 1), is weak: its Kane energy 2|p|²/m is 0.01 eV, as a mean over polarisations (0.00 along a, 0.03 along b and 0.00 along c). That is summed over the 2 transitions within about 0.03 eV of the lowest. No transition at that point up to 3.0 eV higher has a mean Kane energy of 1 eV.", "The polarisations' onsets lie close together: their spread, from where one reaches 1 per μm to where all do, is 0.05 eV.", "Up to 11 eV, the mean ε₂, smoothed by 0.1 eV, has peaks of 0.98 at 4.8 eV, 3.8 at 8.3 eV and 2.3 at 10.3 eV.", "Spin–orbit coupling, which is left out, narrows the least direct gap by 0.15 eV, and may move the onsets by as much."]}, "run_times": {"this_property": ["HSE06 single point with band energies (28 atoms, 3×3×3 k-mesh, bands at 6 k-points): 51 s on 16 vCPUs (AMD EPYC).", "r²SCAN single point with independent-particle optics (28 atoms, 45 k-points, 231 bands, k·p interpolation between the k-points): 99 s on 4 vCPUs (AMD EPYC).", "r²SCAN single point with independent-particle optics (28 atoms, 45 k-points, 1 k-point for the optics, 66 empty bands): 38 s on 4 vCPUs (AMD EPYC).", "Together these used 23 vCPU-minutes."]}}